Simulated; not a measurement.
{"formula": "CaY2Pt", "space_group": "Cmcm", "property": "Bader charges", "method": {"name": "r²SCAN, with Bader's analysis of the density", "program": "our DFT code", "known_error": "In our tests on over 100 crystals, our DFT code's and VASP's mean charges of an element differed by 0.01 e in the median, and by about 0.3 e at most, in perchlorates, where our DFT code's match a calculation with all the electrons."}, "notes": ["A Bader charge is not an oxidation state: in a salt it's usually smaller, and in an alloy it also counts how the atoms share the space.", "Our own script averages the atoms' charges, and gives any maximum of the density on a bond between two like atoms of a non-metal or metalloid to those atoms.", "The values leave out spin–orbit coupling."], "caution": "Some of these results are doubtful; see the notes after them.", "structure": {"cell": {"a": 3.993, "b": 12.598, "c": 9.116}, "sites": [["Ca", "4c", 0, 0.0695, 0.25], ["Y", "8f", 0, 0.3535, 0.0607], ["Pt", "4c", 0, 0.7597, 0.25]], "relaxed_in": "r²SCAN", "starting_structure": "a calculated one from the Alexandria database"}, "values": {"mean_charges_e": null}, "ground_state": {"method": "r²SCAN", "program": "our DFT code", "energy_above_hull_meV_per_atom": 87, "magnetic_order": "ferromagnetic", "kind_of_order_is_decided_in_this_method": false}, "notes_on_the_results": {"notes": ["A run for this analysis departs from the ground state's: a moment differs by 0.33 μB. So one of the two isn't converged, or they are in different states. For that reason its figures, which follow, don't count as the crystal's values.", "Bader charges, in e, as each element's mean: Ca +1.23, Y +0.84 and Pt −2.91.", "The atoms' regions have mean volumes, in Å³, of: Ca 17.0, Y 27.6 and Pt 42.4.", "The remaining notes are on the crystal's structure and ground state.", "DFT often gives a metal weak moments that the real one lacks, so this one's may not be real."]}, "run_times": {"this_property": ["Our DFT code, r²SCAN single point with Bader charges (8 atoms, 432 k-points, spin-polarised): 1.9 min on 16 vCPUs (Intel Xeon)."]}}